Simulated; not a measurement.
{"formula": "SnGeO3", "space_group": "R-3", "property": "Bader charges", "method": {"name": "r²SCAN, with Bader's analysis of the density", "program": "our DFT code", "known_error": "In our tests on over 100 crystals, our DFT code's and VASP's mean charges of an element differed by 0.01 e in the median, and by about 0.3 e at most, in perchlorates, where our DFT code's match a calculation with all the electrons."}, "notes": ["A Bader charge is not an oxidation state: in a salt it's usually smaller, and in an alloy it also counts how the atoms share the space.", "Our own script averages the atoms' charges, and gives any maximum of the density on a bond between two like atoms of a non-metal or metalloid to those atoms.", "The values leave out spin–orbit coupling.", "The remaining notes are on the crystal's structure and ground state.", "The gap in r²SCAN is typically 20 to 30% too narrow, by our tests."], "caution": "The crystal's structure or ground state is in some doubt; see the notes after the results.", "values": {"mean_charges_e": {"Sn": 1.46, "Ge": 2.48, "O": -1.31}, "mean_basin_volumes_Å3": {"Sn": 23.9, "Ge": 8.0, "O": 15.5}}, "structure": {"cell": {"a": 15.534, "c": 7.192}, "sites": [["Sn", "18f", 0.0308, 0.2475, 0.4791], ["Ge", "18f", 0.0372, 0.2202, 0.9798], ["O", "18f", 0.0056, 0.7443, 0.215], ["O", "18f", 0.0161, 0.4462, 0.8039], ["O", "18f", 0.0621, 0.8794, 0.9003]], "relaxed_in": "r²SCAN", "starting_structure": "a calculated one from the Alexandria database"}, "ground_state": {"method": "r²SCAN", "program": "our DFT code", "energy_above_hull_meV_per_atom": 62, "magnetic_order": "none"}, "notes_on_the_results": {"notes": ["The basins leave out 6% of the cell, where the density is under 0.001 electrons per bohr³.", "The remaining notes are on the crystal's structure and ground state.", "Another structure of this formula, one from OQMD in space group R-3 too but with its atoms arranged differently, lies 61 meV per atom below the crystal."]}, "run_times": {"this_property": ["Our DFT code, r²SCAN single point with Bader charges (30 atoms, 112 k-points): 20 s on 16 vCPUs (AMD EPYC)."]}}